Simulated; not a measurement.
{"formula": "RbK2IrH6", "space_group": "Fm-3m", "property": "band gap", "method": {"name": "HSE06, without phonons or spin–orbit coupling, but for the values that name the coupling", "program": "dft", "known_error": "In our tests on nine compounds of Pd, Pt or Ir without moments, none an oxide, fluoride or chloride, HSE06 missed the measured gap by 0.3 eV on average, either way."}, "notes": ["If this gap lies between the filled and the empty d levels of Ir, excitations within that shell can absorb light far below it.", "The change that spin–orbit coupling makes to the gap is from HSE06 made self-consistent with it."], "structure": {"cell": {"a": 8.496}, "sites": [["Rb", "4a", 0, 0, 0], ["K", "8c", 0.25, 0.25, 0.25], ["Ir", "4b", 0.5, 0.5, 0.5], ["H", "24e", 0.3039, 0, 0]], "relaxed_in": "r²SCAN", "starting_structure": "a calculated one from the Alexandria database"}, "values": {"band_gap_eV": 4.72, "gap_type": "direct", "valence_top_at": "X", "conduction_bottom_at": "X", "least_direct_gap_eV": 4.72, "band_gap_with_spin_orbit_eV": 4.35, "gap_type_with_spin_orbit": "indirect, but nearly direct", "least_direct_gap_with_spin_orbit_eV": 4.37}, "ground_state": {"method": "r²SCAN", "program": "dft", "energy_above_hull_meV_per_atom": 17, "band_gap_eV": 3.78, "band_gap_with_spin_orbit_eV": 3.46, "magnetic_order": "none"}, "notes_on_the_results": {"notes": ["The valence bands are as high at W, to within 0.01 eV."]}, "run_times": {"this_property": ["HSE06 single point with band energies, 2 runs (10 atoms, 3×3×3 k-mesh): 5 s (bands at 2 k-points) and 7 s (bands at 4 k-points) on 16 vCPUs (Intel Xeon).", "HSE06+SOC single point with band energies (10 atoms, 3×3×3 k-mesh, bands at 2 k-points): 32 s on 16 vCPUs (Intel Xeon).", "Together these used 12 vCPU-minutes."]}}